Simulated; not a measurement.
{"formula": "BiSc4TeSe2", "space_group": "P2/m", "property": "plasma frequency and Fermi velocity", "method": {"name": "r²SCAN", "program": "The DFT code and BoltzTraP2 26.3.1", "known_error": "In our tests on 28 metals, its plasma frequencies missed the measured ones by 13% in the median and were mostly too high, most of all in the magnets Fe and FeSn, at 1.7 and 2.6 times the measured."}, "notes": ["BoltzTraP2 interpolated the bands from 832 irreducible k-points. The sums over the Fermi surface are at 300 K, without spin–orbit coupling. The plasma frequency is Drude's, unscreened. All electrons are taken to have one mean free path λ, which isn't calculated. Correlations that make electrons heavier are left out."], "structure": {"cell": {"a": 6.944, "b": 4.006, "c": 7.049, "beta": 109.16}, "sites": [["Bi", "1a", 0, 0, 0], ["Sc", "2m", 0.2356, 0, 0.7166], ["Sc", "2n", 0.2567, 0.5, 0.2796], ["Te", "1e", 0.5, 0.5, 0], ["Se", "1f", 0, 0.5, 0.5], ["Se", "1g", 0.5, 0, 0.5]], "relaxed_in": "r²SCAN", "starting_structure": "a calculated one from the Alexandria database"}, "values": {"plasma_frequency_eV": 3.22, "rms_fermi_velocity_1e5_m_per_s": 4.23, "resistivity_times_mean_free_path_1e-16_ohm_m2": 21.5, "lowest_plasma_frequency_eV": 2.42, "highest_plasma_frequency_eV": 3.6, "resistivity_times_mean_free_path_along_best_axis_1e-16_ohm_m2": 17.6, "resistivity_times_mean_free_path_along_worst_axis_1e-16_ohm_m2": 36.1}, "ground_state": {"method": "r²SCAN", "program": "dft", "energy_above_hull_meV_per_atom": 56, "magnetic_order": "none"}, "notes_on_the_results": {"notes": ["The plasma frequency is 3.60 eV along a, 3.49 along b and 2.42 normal to the ab plane, with a root mean square of 3.22. On their own k-mesh, these sums have 0.51 states per eV and atom at the Fermi level.", "The resistivity times λ is 17.6 × 10⁻¹⁶ Ω m² along a, 18.1 along b and 36.1 normal to the ab plane, with a harmonic mean of 21.5."]}, "run_times": {"this_property": ["r²SCAN single point with band energies, 5 runs (8 atoms, 240 k-points): from 7 s (bands at 113 k-points) to 25 s (bands at 832 k-points) on 16 vCPUs (AMD EPYC), summing to 83 s.", "BoltzTraP2, band interpolation and Boltzmann transport, 3 runs (8 atoms, 6 bands): from 2 s (113 irreducible k-points) to 5 s (832 irreducible k-points) on 4 vCPUs (AMD EPYC), summing to 10 s.", "Together these used 23 vCPU-minutes."]}}